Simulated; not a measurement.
{"formula": "RbAgMnSe2", "space_group": "Cmme", "property": "Bader charges", "method": {"name": "r²SCAN+rVV10, with Bader's analysis of the density", "program": "our DFT code", "known_error": "In our tests on over 100 crystals, our DFT code's and VASP's mean charges of an element differed by 0.01 e in the median, and by about 0.3 e at most, in perchlorates, where our DFT code's match a calculation with all the electrons."}, "notes": ["A Bader charge is not an oxidation state: in a salt it's usually smaller, and in an alloy it also counts how the atoms share the space.", "Our own script averages the atoms' charges, and gives any maximum of the density on a bond between two like atoms of a non-metal or metalloid to those atoms.", "The remaining notes are on the crystal's structure and ground state.", "Without a U, the gap in r²SCAN+rVV10 of a compound with moments on an open d shell can be several times too narrow.", "r²SCAN+rVV10 can choose the wrong magnetic order, or give one to a crystal that really has none."], "structure": {"cell": {"a": 5.983, "b": 14.194, "c": 6.275}, "sites": [["Rb", "4g", 0, 0.25, 0.2306], ["Ag", "4c", 0, 0, 0], ["Mn", "4b", 0.25, 0, 0.5], ["Se", "8m", 0, 0.1139, 0.7016]], "relaxed_in": "r²SCAN+rVV10", "starting_structure": "a calculated one from the Alexandria database"}, "values": {"mean_charges_e": {"Rb": 0.82, "Ag": 0.17, "Mn": 1.03, "Se": -1.01}, "mean_basin_volumes_Å3": {"Rb": 28.3, "Ag": 23.3, "Mn": 13.9, "Se": 33.8}}, "ground_state": {"method": "r²SCAN+rVV10", "program": "our DFT code", "energy_above_hull_meV_per_atom": 10, "magnetic_order": "antiferromagnetic"}, "run_times": {"this_property": ["Our DFT code, r²SCAN+rVV10 single point with Bader charges (20 atoms, 80 k-points, spin-polarised): 38 s on 16 vCPUs (Intel Xeon)."]}}